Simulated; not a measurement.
{"formula": "LaAu2", "space_group": "P6/mmm", "property": "electric field gradients and quadrupole couplings", "method": {"name": "r²SCAN", "program": "dft", "known_error": "These runs use's own PAW data, which differ from the ground state's."}, "notes": ["The gradients are for atoms at rest. Vzz is the tensor's principal value of largest size. A coupling is the size of eQVzz/h, for the isotope's tabulated quadrupole moment Q (Stone, IAEA, INDC(NDS)-0833, 2021).", "Spin–orbit coupling is left out, which can move the gradients at and beside Au. In our tests it moved some heavy elements' by next to nothing, and Bi's in Bi₂Se₃ by over half."], "caution": "Some of these results are doubtful; see the notes after them.", "structure": {"cell": {"a": 4.757, "c": 3.721}, "sites": [["La", "1a", 0, 0, 0], ["Au", "2d", "1/3", "2/3", 0.5]], "relaxed_in": "r²SCAN", "starting_structure": "a calculated one from the Materials Project"}, "values": {"sites": {"La": {"Vzz_1e21_V_per_m2": 2.97, "asymmetry": 0.0, "isotope": "139La", "quadrupole_coupling_size_MHz": 14.8, "highest_NQR_line_MHz": 3.17}, "Au": {"Vzz_1e21_V_per_m2": 35.6, "asymmetry": 0.0, "Vzz_axis": "along c", "isotope": "197Au", "quadrupole_coupling_size_MHz": 471, "highest_NQR_line_MHz": 235}}}, "ground_state": {"method": "r²SCAN", "program": "dft", "energy_above_hull_meV_per_atom": 0, "magnetic_order": "none"}, "notes_on_the_results": {"notes": ["By Löwdin's projections in the DFT code, Au's d orbitals hold 9.66 electrons, and dxy + dx²−y² − (dxz + dyz)/2 − dz² is −0.02, with z along the axis of Vzz. These counts move charge from anions to cations, so they compare only between sites with like neighbours, and to about 0.03 electron. A positive imbalance makes Vzz more positive, but uneven p orbitals, which aren't counted, often outweigh it.", "The gradient at Au is less sure than the known error says. Those of linear gold(I) were 11 to 38% too small, and those of square-planar gold(III) up to 1.9 mm/s off, most of all where the measured one is near zero.", "At La, a coarser mesh of k-points may change the gradient by up to a quarter, or by 0.04 × 10²¹ V/m² where it is small.", "The remaining notes are on the crystal's structure and ground state.", "The crystal's relaxation began in space group Imma with 6 atoms in the primitive cell, and ended within 0.03 Å of the higher symmetry of space group P6/mmm."]}, "run_times": {"this_property": ["r²SCAN single point with electric field gradients (3 atoms, 17,280 k-points): 45 s on 4 vCPUs (Intel Xeon).", "r²SCAN single point with electric field gradients on a coarser k-mesh as a check (3 atoms, 6,358 k-points): 30 s on 4 vCPUs (Intel Xeon).", "r²SCAN single point (3 atoms, 3,528 k-points): 22 s on 4 vCPUs (AMD EPYC).", "Together these used 6.5 vCPU-minutes."]}}